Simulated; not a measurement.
{"material": "Ba₀.₅Ca₀.₅ZrO₃/YScO₃ on SrSnO₃(001)", "family": "junctions of perovskite oxides", "design": {"substrate": "SrSnO3", "face": "001", "first": "Ba0.5Ca0.5ZrO3", "second": "YScO3"}, "junction": "Ba₀.₅Ca₀.₅ZrO₃/YScO₃ on SrSnO₃(001)", "structure": "perovskite", "substrate": "SrSnO₃", "face": "(001)", "method": {"program": "dft", "version": "0.2.0 for most permittivities and relaxations of superlattices", "settings": "PAW at 520 eV. Each layer is relaxed in r²SCAN as a strained bulk crystal. Its band edges are those of a dielectric-dependent hybrid, which is PBE0 with its share of exact exchange set once to the inverse of the layer's electronic permittivity in r²SCAN. r²SCAN adds the shifts from a finer k-mesh and from spin–orbit coupling. The potentials at the atoms of an r²SCAN superlattice line up the two layers, whose middles are held while the interfaces relax, and the barriers are the mean of its two interfaces'."}, "check_against_measurements": {"summary": "The barrier for holes was compared with five measured junctions (Schafranek et al., 2011; Treske et al., 2015; Baniecki et al., 2017; Kim et al., 2019; Hoffmann et al., 2026), which are too few for a verdict. Two of the five are photoemission values that their authors think 0.3 and 0.4 eV too small, and two more junctions were left out since laboratories disagree. Its mean error was 0.58 eV in a value, more than the measured values' mean size of 0.34 eV, and 0.43 eV in a change between two junctions, which beats predicting no change (0.73 eV) only through one of the five. Two barriers calculated as 1.1 eV were measured as 0.16 and 0.30 eV, and one calculated as −0.54 eV as 0.15 eV. HSE06, which hadn't been chosen beforehand, did better on the same five, with 0.37 eV in a value and 0.16 eV in a change. The barrier for electrons did worse than predicting no change, with a mean error of 1.2 eV on six junctions, whose values were derived from valence offsets and gaps, or from tunnelling fits that their authors call underestimates (Kim et al., 2017 and 2019; Cho et al., 2021). Alloys and the gaps are unchecked.", "properties": {"barrier for holes": {"bar": "missed, with too few cases, an error in a change of 0.43 eV, against a bar of 0.35 and 0.73 for predicting no change, and an error in a value of 0.58 eV, against a bar of 0.17", "least_change_taken_as_resolved": "0.75 eV"}}, "failed": {"barrier for electrons": "an error in a change of 0.83 eV, against a bar of 0.13 and 0.27 for predicting no change"}}, "warnings": "An alloy is one small ordered cell, the interfaces are undoped, and the atoms don't vibrate. Whether a layer could be grown, or would relax its strain, separate or take another structure, is untested. Each bulk layer keeps a centre of inversion, so a ferroelectric is calculated unpolarised. The superlattice's free planes can polarise. In five junctions with a titanate, barring their moves in the plane changed the r²SCAN line-up by up to 0.05 eV. Relaxed in the DFT code's r²SCAN, eleven alloys' lattice constants lay from 0.1% below to 0.8% above the interpolated ones, so an alloy's strains can be out by that much. Two B cations in equal amounts are in rock-salt order, whose gap may be far from a random alloy's. The layers share an AO plane at one interface and a BO₂ plane at the other, and the barriers are the mean of the two. Those planes leave no charge even where the cations' valences differ, so any electron gas is left out.", "definitions": "The barrier for electrons is the second layer's conduction edge less the first's, and that for holes is the first's valence edge less the second's. Of the four methods, the last is the result, and the only one that the check against measurements speaks of. The substrate only sets the lattice in the plane. Strain is positive under tension, against a lattice that in an alloy is interpolated linearly between calculated ones.", "barriers_from_the_first_layer_into_the_second_eV": {"r²SCAN": {"electrons": 1.28, "holes": -0.755}, "HSE06": {"electrons": 1.539, "holes": -0.799}, "dielectric-dependent hybrid": {"electrons": 1.529, "holes": -0.778}, "that hybrid with spin–orbit coupling": {"electrons": 1.53, "holes": -0.76}}, "calculated_alignment": "staggered (type II)", "layers": [{"material": "Ba₀.₅Ca₀.₅ZrO₃", "is_an_ordered_model_of_an_alloy": true, "strains_along_the_cell_vectors_in_the_plane_percent": [-1.48, -1.48], "principal_strains_in_the_plane_percent": [-1.48, -1.48], "strain_along_the_growth_percent": 1.94, "mean_bonds_A": {"Zr–O": 2.099}, "mean_B_O_B_angles_degrees": {"in the plane": 153.9, "across the plane": 157.1}, "electronic_permittivity_r2scan": 4.4, "share_of_exact_exchange": 0.227, "orbitals_of_the_edges_r2scan": {"valence": {"O 2p": 0.977, "Zr 4p": 0.006, "Ba 5p": 0.017}, "conduction": {"O 2p": 0.036, "Zr 4d": 0.963}}, "gap_eV": {"r²SCAN": 4.021, "HSE06": 5.031, "dielectric-dependent hybrid": 5.563, "that hybrid with spin–orbit coupling": 5.542}, "structure_before_relaxing_A": {"symbols": ["O", "O", "O", "O", "O", "O", "O", "O", "O", "O", "O", "O", "Zr", "Zr", "Zr", "Zr", "Ba", "Ca", "Ba", "Ca"], "cell": [[5.723, 0.0, 0.0], [0.0, 5.723, 0.0], [0.0, 0.0, 8.288847]], "positions": [[1.287675, 1.573825, -0.207225], [4.149175, 1.287675, 0.207225], [1.573825, 4.435325, -0.207225], [4.435325, 4.149175, 0.207225], [0.286144, 0.0, 2.072212], [2.575356, 2.8615, 2.072212], [1.287675, 1.573825, 4.351649], [4.149175, 1.287675, 3.937198], [1.573825, 4.435325, 4.351649], [4.435325, 4.149175, 3.937198], [-0.286144, 0.0, 6.216636], [3.147644, 2.8615, 6.216636], [0.0, 0.0, 0.0], [2.8615, 2.8615, 0.0], [0.0, 0.0, 4.144424], [2.8615, 2.8615, 4.144424], [2.8615, 0.0, 2.072212], [0.0, 2.8615, 2.072212], [2.8615, 0.0, 6.216636], [0.0, 2.8615, 6.216636]]}, "structure_after_relaxing_A": {"symbols": ["O", "O", "O", "O", "O", "O", "O", "O", "O", "O", "O", "O", "Zr", "Zr", "Zr", "Zr", "Ba", "Ca", "Ba", "Ca"], "cell": [[5.723, 0.0, 0.0], [0.0, 5.723, 0.0], [0.0, 0.0, 8.374261]], "positions": [[1.140508, 1.721005, 7.956065], [4.042256, 1.180738, -3.1e-05], [1.680744, 4.542262, 8.374292], [4.582492, 4.001995, 0.418197], [0.179234, 0.383455, 2.093565], [2.477922, 2.682112, 2.093565], [1.140508, 1.721005, 4.605327], [4.042256, 1.180738, 4.187162], [1.680744, 4.542262, 4.187099], [4.582492, 4.001995, 3.768934], [5.543766, -0.383455, 6.280696], [3.245078, 3.040888, 6.280696], [-0.0, -0.0, -0.0], [2.8615, 2.8615, -0.0], [-0.0, -0.0, 4.187131], [2.8615, 2.8615, 4.187131], [2.935331, -0.07385, 2.093565], [0.087626, 2.773803, 2.093565], [2.787669, 0.07385, 6.280696], [-0.087626, 2.949197, 6.280696]]}}, {"material": "YScO₃", "is_an_ordered_model_of_an_alloy": false, "strains_along_the_cell_vectors_in_the_plane_percent": [2.67, 2.67], "principal_strains_in_the_plane_percent": [2.67, 2.67], "strain_along_the_growth_percent": -2.1, "mean_bonds_A": {"Sc–O": 2.123}, "mean_B_O_B_angles_degrees": {"in the plane": 142.1, "across the plane": 134.9}, "electronic_permittivity_r2scan": 4.37, "share_of_exact_exchange": 0.229, "orbitals_of_the_edges_r2scan": {"valence": {"O 2p": 0.99, "Y 4d": 0.005}, "conduction": {"O 2p": 0.055, "Sc 3d": 0.79, "Y 4d": 0.154}}, "gap_eV": {"r²SCAN": 4.546, "HSE06": 5.772, "dielectric-dependent hybrid": 6.314, "that hybrid with spin–orbit coupling": 6.313}, "structure_before_relaxing_A": {"symbols": ["O", "O", "O", "O", "O", "O", "O", "O", "O", "O", "O", "O", "Sc", "Sc", "Sc", "Sc", "Y", "Y", "Y", "Y"], "cell": [[5.723, 0.0, 0.0], [0.0, 5.723, 0.0], [0.0, 0.0, 7.759209]], "positions": [[1.287675, 1.573825, -0.193976], [4.149175, 1.287675, 0.193976], [1.573825, 4.435325, -0.193976], [4.435325, 4.149175, 0.193976], [0.286156, 0.0, 1.939802], [2.575344, 2.8615, 1.939802], [1.287675, 1.573825, 4.073581], [4.149175, 1.287675, 3.685629], [1.573825, 4.435325, 4.073581], [4.435325, 4.149175, 3.685629], [-0.286156, 0.0, 5.819407], [3.147656, 2.8615, 5.819407], [0.0, 0.0, 0.0], [2.8615, 2.8615, 0.0], [0.0, 0.0, 3.879605], [2.8615, 2.8615, 3.879605], [2.8615, 0.0, 1.939802], [0.0, 2.8615, 1.939802], [2.8615, 0.0, 5.819407], [0.0, 2.8615, 5.819407]]}, "structure_after_relaxing_A": {"symbols": ["O", "O", "O", "O", "O", "O", "O", "O", "O", "O", "O", "O", "Sc", "Sc", "Sc", "Sc", "Y", "Y", "Y", "Y"], "cell": [[5.723, 0.0, 0.0], [0.0, 5.723, 0.0], [0.0, 0.0, 7.717355]], "positions": [[1.07723, 1.794154, 7.241901], [3.93873, 1.067346, 0.475454], [1.78427, 4.655654, 7.241901], [4.64577, 3.928846, 0.475454], [0.726033, 0.340093, 1.929339], [2.135467, 3.201593, 1.929339], [1.07723, 1.794154, 4.334132], [3.93873, 1.067346, 3.383224], [1.78427, 4.655654, 4.334132], [4.64577, 3.928846, 3.383224], [4.996967, -0.340093, 5.788016], [3.587533, 2.521407, 5.788016], [0.0, 0.0, 0.0], [2.8615, 2.8615, 0.0], [-0.0, -0.0, 3.858678], [2.8615, 2.8615, 3.858678], [2.89532, -0.312433, 1.929339], [-0.03382, 2.549067, 1.929339], [2.82768, 0.312433, 5.788016], [0.03382, 3.173933, 5.788016]]}}], "superlattice": {"thicknesses_A": {"Ba₀.₅Ca₀.₅ZrO₃": 23.0, "YScO₃": 25.1}, "atoms_held": [1, 3, 6, 8, 11, 14, 17, 20, 23, 26, 29, 31, 34, 36, 39, 42, 45, 48, 51, 53, 56, 59, 63, 66, 70, 73, 76, 79, 82, 85, 89, 92, 95, 98, 102, 105, 108, 111, 115, 118], "structure_before_relaxing_A": {"symbols": ["O", "O", "O", "O", "O", "O", "O", "O", "O", "O", "O", "O", "O", "O", "O", "O", "O", "O", "O", "O", "O", "O", "O", "O", "O", "O", "O", "O", "O", "O", "O", "O", "O", "Zr", "Zr", "Zr", "Zr", "Zr", "Zr", "Zr", "Zr", "Zr", "Zr", "Zr", "Ba", "Ba", "Ba", "Ca", "Ca", "Ca", "Ba", "Ba", "Ca", "Ca", "Ca", "O", "O", "O", "O", "O", "O", "O", "O", "O", "O", "O", "O", "O", "O", "O", "O", "O", "O", "O", "O", "O", "O", "O", "O", "O", "O", "O", "O", "O", "O", "O", "O", "O", "O", "O", "O", "O", "O", "O", "Sc", "Sc", "Sc", "Sc", "Sc", "Sc", "Sc", "Sc", "Sc", "Sc", "Sc", "Sc", "Sc", "Y", "Y", "Y", "Y", "Y", "Y", "Y", "Y", "Y", "Y", "Y", "Y", "Y"], "cell": [[5.723, 0.0, 0.0], [0.0, 5.723, 0.0], [0.0, 0.0, 48.110622]], "positions": [[1.140508, 1.721005, 47.692425], [1.140508, 1.721005, 7.956065], [1.140508, 1.721005, 16.330326], [4.042256, 1.180738, 8.37423], [4.042256, 1.180738, 16.748491], [1.680744, 4.542262, 3.1e-05], [1.680744, 4.542262, 8.374292], [1.680744, 4.542262, 16.748553], [4.582492, 4.001995, 8.792458], [4.582492, 4.001995, 17.166719], [0.179234, 0.383455, 2.093565], [0.179234, 0.383455, 10.467826], [0.179234, 0.383455, 18.842087], [2.477922, 2.682112, 2.093565], [2.477922, 2.682112, 10.467826], [2.477922, 2.682112, 18.842087], [1.140508, 1.721005, 4.605327], [1.140508, 1.721005, 12.979588], [1.140508, 1.721005, 21.353849], [4.042256, 1.180738, 4.187162], [4.042256, 1.180738, 12.561423], [4.042256, 1.180738, 20.935684], [1.680744, 4.542262, 4.187099], [1.680744, 4.542262, 12.56136], [1.680744, 4.542262, 20.935621], [4.582492, 4.001995, 3.768934], [4.582492, 4.001995, 12.143195], [4.582492, 4.001995, 20.517456], [5.543766, 5.339545, 6.280696], [5.543766, 5.339545, 14.654957], [3.245078, 3.040888, 6.280696], [3.245078, 3.040888, 14.654957], [3.245078, 3.040888, 23.029218], [0.0, -0.0, -0.0], [0.0, -0.0, 8.374261], [0.0, -0.0, 16.748522], [2.8615, 2.8615, 8.374261], [2.8615, 2.8615, 16.748522], [0.0, -0.0, 4.187131], [0.0, -0.0, 12.561392], [0.0, -0.0, 20.935653], [2.8615, 2.8615, 4.187131], [2.8615, 2.8615, 12.561392], [2.8615, 2.8615, 20.935653], [2.935331, 5.64915, 2.093565], [2.935331, 5.64915, 10.467826], [2.935331, 5.64915, 18.842087], [0.087626, 2.773803, 2.093565], [0.087626, 2.773803, 10.467826], [0.087626, 2.773803, 18.842087], [2.787669, 0.07385, 6.280696], [2.787669, 0.07385, 14.654957], [5.635374, 2.949197, 6.280696], [5.635374, 2.949197, 14.654957], [5.635374, 2.949197, 23.029218], [1.07723, 1.794154, 24.483102], [1.07723, 1.794154, 32.200457], [1.07723, 1.794154, 39.917812], [3.93873, 1.067346, 25.43401], [3.93873, 1.067346, 33.151365], [3.93873, 1.067346, 40.86872], [3.93873, 1.067346, 0.475454], [1.78427, 4.655654, 24.483102], [1.78427, 4.655654, 32.200457], [1.78427, 4.655654, 39.917812], [4.64577, 3.928846, 25.43401], [4.64577, 3.928846, 33.151365], [4.64577, 3.928846, 40.86872], [4.64577, 3.928846, 0.475454], [0.726033, 0.340093, 26.887895], [0.726033, 0.340093, 34.60525], [0.726033, 0.340093, 42.322605], [2.135467, 3.201593, 26.887895], [2.135467, 3.201593, 34.60525], [2.135467, 3.201593, 42.322605], [1.07723, 1.794154, 29.292688], [1.07723, 1.794154, 37.010043], [1.07723, 1.794154, 44.727398], [3.93873, 1.067346, 28.34178], [3.93873, 1.067346, 36.059135], [3.93873, 1.067346, 43.77649], [1.78427, 4.655654, 29.292688], [1.78427, 4.655654, 37.010043], [1.78427, 4.655654, 44.727398], [4.64577, 3.928846, 28.34178], [4.64577, 3.928846, 36.059135], [4.64577, 3.928846, 43.77649], [4.996967, 5.382907, 23.029217], [4.996967, 5.382907, 30.746572], [4.996967, 5.382907, 38.463927], [4.996967, 5.382907, 46.181282], [3.587533, 2.521407, 30.746572], [3.587533, 2.521407, 38.463927], [3.587533, 2.521407, 46.181282], [0.0, 0.0, 24.958556], [0.0, 0.0, 32.675911], [0.0, 0.0, 40.393266], [2.8615, 2.8615, 24.958556], [2.8615, 2.8615, 32.675911], [2.8615, 2.8615, 40.393266], [2.8615, 2.8615, -0.0], [0.0, 0.0, 28.817234], [0.0, 0.0, 36.534589], [0.0, 0.0, 44.251944], [2.8615, 2.8615, 28.817234], [2.8615, 2.8615, 36.534589], [2.8615, 2.8615, 44.251944], [2.89532, 5.410567, 26.887895], [2.89532, 5.410567, 34.60525], [2.89532, 5.410567, 42.322605], [5.68918, 2.549067, 26.887895], [5.68918, 2.549067, 34.60525], [5.68918, 2.549067, 42.322605], [2.82768, 0.312433, 23.029217], [2.82768, 0.312433, 30.746572], [2.82768, 0.312433, 38.463927], [2.82768, 0.312433, 46.181282], [0.03382, 3.173933, 30.746572], [0.03382, 3.173933, 38.463927], [0.03382, 3.173933, 46.181282]]}, "structure_after_relaxing_A": {"symbols": ["O", "O", "O", "O", "O", "O", "O", "O", "O", "O", "O", "O", "O", "O", "O", "O", "O", "O", "O", "O", "O", "O", "O", "O", "O", "O", "O", "O", "O", "O", "O", "O", "O", "Zr", "Zr", "Zr", "Zr", "Zr", "Zr", "Zr", "Zr", "Zr", "Zr", "Zr", "Ba", "Ba", "Ba", "Ca", "Ca", "Ca", "Ba", "Ba", "Ca", "Ca", "Ca", "O", "O", "O", "O", "O", "O", "O", "O", "O", "O", "O", "O", "O", "O", "O", "O", "O", "O", "O", "O", "O", "O", "O", "O", "O", "O", "O", "O", "O", "O", "O", "O", "O", "O", "O", "O", "O", "O", "O", "Sc", "Sc", "Sc", "Sc", "Sc", "Sc", "Sc", "Sc", "Sc", "Sc", "Sc", "Sc", "Sc", "Y", "Y", "Y", "Y", "Y", "Y", "Y", "Y", "Y", "Y", "Y", "Y", "Y"], "cell": [[5.723, 0.0, 0.0], [0.0, 5.723, 0.0], [0.0, 0.0, 48.110622]], "positions": [[1.215252, 1.623502, 47.602451], [1.140508, 1.721005, 7.956065], [1.118229, 1.727947, 16.364478], [4.042256, 1.180738, 8.37423], [4.040007, 1.183824, 16.830595], [1.729338, 4.535455, -0.459143], [1.680744, 4.542262, 8.374292], [1.681251, 4.544218, 16.716454], [4.582492, 4.001995, 8.792458], [4.57164, 3.994131, 17.141441], [0.223493, 0.31645, 2.104859], [0.179234, 0.383455, 10.467826], [0.233916, 0.309888, 18.85757], [2.425248, 2.763048, 2.10392], [2.477922, 2.682112, 10.467826], [2.431785, 2.775501, 18.872025], [1.101089, 1.718607, 4.593811], [1.140508, 1.721005, 12.979588], [1.276224, 1.61863, 21.414843], [4.018792, 1.162392, 4.114381], [4.042256, 1.180738, 12.561423], [4.02144, 1.089795, 20.839363], [1.650955, 4.525182, 4.248247], [1.680744, 4.542262, 12.56136], [1.807952, 4.584573, 21.412081], [4.55777, 3.992975, 3.812554], [4.582492, 4.001995, 12.143195], [4.717033, 3.911139, 20.45874], [5.517959, 5.351535, 6.291711], [5.543766, 5.339545, 14.654957], [3.243519, 3.01103, 6.284187], [3.245078, 3.040888, 14.654957], [3.512133, 2.625488, 22.941666], [-0.016301, -0.005959, 0.031543], [0.0, 0.0, 8.374261], [-0.004857, -0.026303, 16.763941], [2.8615, 2.8615, 8.374261], [2.845844, 2.859358, 16.760331], [-0.019669, -0.024601, 4.204477], [0.0, 0.0, 12.561392], [0.013344, -0.008765, 21.00125], [2.833808, 2.843867, 4.168299], [2.8615, 2.8615, 12.561392], [2.966916, 2.885929, 20.980923], [2.896775, 5.584534, 2.075938], [2.935331, 5.64915, 10.467826], [2.914861, 5.622283, 18.879448], [0.069625, 2.715109, 2.225301], [0.087626, 2.773803, 10.467826], [0.063929, 2.693515, 18.73594], [2.785642, 0.073335, 6.278293], [2.787669, 0.07385, 14.654957], [5.628183, 2.955859, 6.290217], [5.635374, 2.949197, 14.654957], [5.829962, 3.07583, 23.008253], [1.237465, 1.685147, 24.410634], [1.07723, 1.794154, 32.200457], [1.088175, 1.79519, 39.91887], [4.017745, 1.078985, 25.311407], [3.93873, 1.067346, 33.151365], [3.966004, 1.078836, 40.892966], [3.959612, 1.021745, 0.108552], [1.886267, 4.677575, 24.477182], [1.78427, 4.655654, 32.200457], [1.797177, 4.65906, 39.917482], [4.664854, 3.957485, 25.462525], [4.64577, 3.928846, 33.151365], [4.665297, 3.925128, 40.844901], [4.771536, 3.854007, 0.443776], [0.765994, 0.330375, 26.856235], [0.726033, 0.340093, 34.60525], [0.745897, 0.339046, 42.322268], [2.152979, 3.203275, 26.859491], [2.135467, 3.201593, 34.60525], [2.142597, 3.205723, 42.316806], [1.111869, 1.775925, 29.284754], [1.07723, 1.794154, 37.010043], [1.107064, 1.770294, 44.745157], [3.995288, 1.08514, 28.249639], [3.93873, 1.067346, 36.059135], [3.94243, 1.049545, 43.821058], [1.796089, 4.635867, 29.301195], [1.78427, 4.655654, 37.010043], [1.787258, 4.638597, 44.741764], [4.685911, 3.91043, 28.354615], [4.64577, 3.928846, 36.059135], [4.642989, 3.94364, 43.718734], [5.085386, 5.399902, 22.933075], [5.005193, 5.389016, 30.732678], [4.996967, 5.382907, 38.463927], [5.048046, 5.333333, 46.174738], [3.595842, 2.508627, 30.734398], [3.587533, 2.521407, 38.463927], [3.607364, 2.596745, 46.16015], [0.085497, -0.03749, 24.915961], [0.0, 0.0, 32.675911], [0.015132, -0.001859, 40.390043], [2.890439, 2.876249, 24.927038], [2.8615, 2.8615, 32.675911], [2.872794, 2.865447, 40.391362], [2.967669, 2.85861, 0.036389], [0.033222, -0.009766, 28.792077], [0.0, 0.0, 36.534589], [0.027088, -0.025838, 44.2381], [2.880045, 2.863227, 28.795141], [2.8615, 2.8615, 36.534589], [2.885612, 2.87428, 44.250598], [2.952774, 5.417594, 26.794177], [2.89532, 5.410567, 34.60525], [2.923102, 5.409834, 42.33163], [5.695527, 2.535468, 26.881426], [5.68918, 2.549067, 34.60525], [5.705992, 2.547998, 42.300155], [2.874203, 0.367639, 23.047852], [2.827768, 0.305698, 30.746927], [2.82768, 0.312433, 38.463927], [2.848636, 0.351006, 46.173438], [0.042869, 3.17188, 30.72098], [0.03382, 3.173933, 38.463927], [0.101833, 3.12984, 46.222361]]}}, "run_times": ["r²SCAN relaxation of a strained layer in the DFT code, 4 runs (20 atoms): 50 to 80 s each on 16 vCPUs (Intel Xeon).", "r²SCAN bands and permittivity of a strained layer in the DFT code, 2 runs (20 atoms): 106 to 217 s each on 16 vCPUs (Intel Xeon).", "r²SCAN, HSE06, dielectric-dependent hybrid and spin–orbit levels of a strained layer in the DFT code, 2 runs (20 atoms): 213 to 271 s each on 16 vCPUs (Intel Xeon).", "r²SCAN relaxation of the superlattice (120 atoms): 138 s on 16 vCPUs (AMD EPYC)."]}